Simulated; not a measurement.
{"formula": "ScHf2Ge2", "space_group": "P4/mbm", "property": "relaxed structure and formation energy", "method": {"name": "r²SCAN", "program": "dft", "known_error": "On alloys and other crystals with few anions or none in our tests, it missed measured formation enthalpies by 0.05 eV per atom and volumes by 1.5% on average. Its competing phases and elements may have used any of our builds. Put on one zero, their energies agreed within 0.13 meV per atom in nine of ten, but about one magnetic run in fifty ended in another state."}, "notes": ["A learned potential took the relaxation's first steps, and DFT finished it. No distortion of lower symmetry was looked for, except any that an order of spins or orbitals brings, so the crystal may be unstable against one.", "The values with spin–orbit coupling rest on a further run, with no atom moved and the spins started along c. All the others leave it out.", "The hull is built from a list of measured and predicted phases of these elements, in the same method. Most of those were relaxed by a learned potential and then loosely by DFT, which in a few left the potential's cell as it was.", "In our tests the cohesive energies of 22 transition metals missed by 0.4 eV per atom on average, and a compound carries its elements' errors in proportion.", "The states at the Fermi level are averaged over about 0.1 eV.", "The formation energy is relative to hcp Sc (ferromagnetic in r²SCAN, unlike the real metal; the moments lower that metal by about 40 meV per Sc atom), hcp Hf and diamond Ge.", "Our list of phases has no other structure of this formula, so none was compared."], "caution": "Some of these results are doubtful; see the notes after them.", "values": {"formation_energy_eV_per_atom": -0.741, "energy_above_hull_meV_per_atom": 73, "cohesive_energy_eV_per_atom": 5.64, "band_gap_eV": 0.0, "states_at_fermi_level_per_eV_per_atom": 0.58, "unenhanced_sommerfeld_coefficient_mJ_per_K2_per_mol_of_atoms": 1.38, "density_g_per_cm3": 9.55, "volume_Å3_per_atom": 19.03, "magnetic_order": "ferromagnetic", "kind_of_order_is_decided_in_this_method": false, "net_moment_μB_per_formula_unit": 0.74, "formation_energy_with_spin_orbit_eV_per_atom": -0.743, "band_gap_with_spin_orbit_eV": 0.0, "dimensions_of_bonding": 3, "is_polar": false, "nearest_neighbours_Å": {"Ge–Ge": 2.69, "Hf–Ge": 2.76, "Sc–Ge": 2.78}, "neighbours": {"Sc": "4 Ge at 2.78 Å and 8 Hf at 3.25 Å [distorted cuboctahedron]", "Hf": "6 Ge (2 at 2.76 and 4 at 2.85 Å), 4 Sc at 3.25 Å and 1 Hf at 3.35 Å", "Ge": "1 Ge at 2.69 Å, 6 Hf (2 at 2.76 and 4 at 2.85 Å) and 2 Sc at 2.78 Å"}, "shortest_distances_of_other_pairs_Å": {"Sc–Sc": 3.74}, "lowest_mixture_of_other_formulas": [{"formula": "Hf3Ge2", "space_group": "P4/mbm", "share_of_atoms": 0.667, "formation_energy_eV_per_atom": -0.759, "structure_is_from": "the Materials Project"}, {"formula": "Sc5Ge3", "space_group": "P6_3/mcm", "share_of_atoms": 0.178, "formation_energy_eV_per_atom": -0.919, "structure_is_from": "the Materials Project"}, {"formula": "Sc4Ge3", "space_group": "I-43d", "share_of_atoms": 0.156, "formation_energy_eV_per_atom": -0.928, "structure_is_from": "OQMD"}], "energy_above_that_mixture_meV_per_atom": 73}, "structure": {"cell": {"a": 7.131, "c": 3.742}, "sites": [["Sc", "2a", 0, 0, 0], ["Hf", "4h", 0.1661, 0.6661, 0.5], ["Ge", "4g", 0.3668, 0.8668, 0]], "relaxed_in": "r²SCAN", "before_relaxation": {"source": "a calculated one from the Alexandria database", "space_group": "P4/mbm", "cell": {"a": 7.168, "c": 3.746}, "sites": [["Sc", "2a", 0, 0, 0], ["Hf", "4h", 0.1669, 0.6669, 0.5], ["Ge", "4g", 0.3671, 0.8671, 0]]}}, "notes_on_the_results": {"notes": ["The magnetic order is undecided, since the lowest states are too close to rank with confidence. DFT often gives a metal weak moments that the real one lacks, so this one's may not be real.", "Its states at the Fermi level have no value with spin–orbit coupling, since the ground state and the further runs with it and without it don't all have the same net moment, which may or may not be the coupling's doing.", "The moments vanish in a run with spin–orbit coupling, so the magnetic order that is given may exist only without it."]}, "run_times": {"relaxation_and_ground_state": ["The learned potential PET-MAD, first guess at the structure, which DFT may not use (10 atoms): 9 s on 4 vCPUs (AMD EPYC).", "r²SCAN single point, 8 runs (10 atoms): from 15 s (160 k-points, light settings) to 74 s (448 k-points, spin-polarised) on 4 vCPUs (Intel Xeon), summing to 4.1 min.", "r²SCAN single point, 6 runs (20 atoms, spin-polarised, light settings): from 9 s (96 k-points) to 2.2 min (90 k-points) on 16 vCPUs, summing to 5.5 min.", "r²SCAN relaxation (10 atoms, 192 k-points, spin-polarised, 4 steps): 18 s on 16 vCPUs (Intel Xeon).", "r²SCAN single point with band energies (10 atoms, 448 k-points, bands at 138 k-points, spin-polarised): 34 s on 16 vCPUs (Intel Xeon).", "r²SCAN single point with density of states (10 atoms, 108 k-points, 864-point k-mesh for the density of states, spin-polarised): 12 s on 16 vCPUs (Intel Xeon).", "r²SCAN+SOC single point with density of states, 2 runs (10 atoms, 108 k-points, 864-point k-mesh for the density of states): 1.8 to 2.2 min each on 16 vCPUs (Intel Xeon).", "r²SCAN+SOC single point with density of states (10 atoms, 108 k-points, 864-point k-mesh for the density of states): 9.6 min on 16 vCPUs (Intel Xeon).", "Together these used 5.7 vCPU-hours."]}}